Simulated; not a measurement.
{"formula": "Zr2Rh4Pt2B", "space_group": "I4/mmm", "property": "optical response and colour of a metal", "method": {"name": "r²SCAN", "program": "dft", "known_error": "In our tests on 21 metals, its reflectance near 633 nm missed the measured one by 4 percentage points in the median, but by 19 to 28 in copper, TiN and AuAl₂, and in an earlier test by 38 in VN."}, "notes": ["The spectrum is that of independent particles, without local fields or spin–orbit coupling. The free electrons' damping isn't calculated, but taken as 0.1 eV. The transitions between bands are smeared by 0.1 eV, and their lifetimes, which would smooth peaks and dips, are left out.", "A reflectance is a flat surface's at normal incidence, and the colour is that of its mirror reflection in daylight. They and ε are means over polarisations. The film is free-standing and has that mean ε, and the sunlight is AM1.5G. The sphere is far smaller than the wavelength, and a value for a range is a mean over photon energy. The dip is the lowest clear local minimum from 390 to 750 nm, and its place is only rough.", "The lowest plasmon is taken as the first energy at which ε₁ rises through zero with an ε₂ under 2, or under 5 if that zero is sharp. The strongest peak of energy loss can lie far higher. Over 8 eV ε₁ often grazes zero, so the plasmon can be many eV wide, and another zero could have counted. Its energy hasn't been tested against measurement."], "structure": {"cell": {"a": 5.749, "c": 7.987}, "sites": [["Zr", "4d", 0, 0.5, 0.25], ["Rh", "8h", 0.2549, 0.2549, 0], ["Pt", "4e", 0, 0, 0.26], ["B", "2a", 0, 0, 0]], "relaxed_in": "r²SCAN", "starting_structure": "a calculated one from the Alexandria database"}, "values": {"unscreened_plasma_energy_of_free_electrons_eV": 3.29, "least_unscreened_plasma_energy_over_polarisations_eV": 3.17, "polarisation_of_plasmon_and_onset": "none, as they are those of the mean ε", "lowest_plasmon_eV": 21.42, "interband_onset_eV": null, "reflectance_percent": {"450 nm": 57, "550 nm": 51, "633 nm": 51, "650 nm": 52}, "permittivity_at_633_nm": {"ε1": 11, "ε2": 23}, "dip_in_reflectance": {"wavelength_nm": 560, "reflectance_percent": 50}, "interband_ε2": {"0.5 eV": 30, "0.75 eV": 22, "1 eV": 17, "1.25 eV": 24, "1.5 eV": 35, "2 eV": 23, "3 eV": 28, "5 eV": 10}, "colour_CIELAB": {"L*": 77, "a*": 2, "b*": -5, "C*": 6}, "sunlight_absorbed_by_an_opaque_piece_percent": 46, "daylight_through_a_10_nm_film_percent": 18, "width_of_hyperbolic_range_eV": 0.0, "absorption_of_a_small_sphere_in_water_um2_per_um3": {"400 to 700 nm": 7.6, "700 to 1350 nm": 3.0}, "mean_interband_ε2_from_800_to_2500_nm": 24}, "ground_state": {"method": "r²SCAN", "program": "dft", "energy_above_hull_meV_per_atom": 0, "magnetic_order": "none"}, "notes_on_the_results": {"notes": ["The free electrons' plasma energy is 3.29 eV (3.4 across c and 3.2 along c). The mean ε₁ first rises through zero at 0.60 eV, but with an ε₂ of 33 that is too damped to count as a plasmon. The lowest zero that is sharp, or has little loss, is the plasmon at 21.42 eV.", "Up to 8 eV, the mean ε₂ of the transitions between bands has local peaks of 35 at 1.5 eV and 31 at 2.8 eV. It is already over 1 at 0.3 eV, the lowest energy that is looked at, so no onset is given. A clear window, in which it stays under 1 just above the plasmon, is looked for only where the plasmon lies under 5 eV.", "The absorption of a small sphere of it in water has no strong, clear peak between 0.5 and 5 eV, but rises to 51 μm² per μm³ by 5 eV. The sphere's plasmon needs ε₁ near −3.5 and a small ε₂.", "From 0.48 eV to 0.66 eV, ε₁ is negative for one polarisation and positive for another. But to count as hyperbolic it has to be larger in size than ε₂ in both, and no such range is 0.05 eV wide. Within that stretch it comes nearest at 0.54 eV, where ε is −9.4 + 38i across c and 7.9 + 32i along c."]}, "run_times": {"this_property": ["r²SCAN single point with independent-particle optics (9 atoms, 8×8×8 k-mesh, 147 bands, k·p interpolation between the k-points): 1.7 min on 4 vCPUs (AMD EPYC)."]}}